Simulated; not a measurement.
{"formula": "Ca6InGa", "space_group": "I4/mmm", "property": "relaxed structure and formation energy", "method": {"name": "r²SCAN", "program": "dft", "known_error": "On alloys and other crystals with few anions or none in our tests, it missed measured formation enthalpies by 0.05 eV per atom and volumes by 1.5% on average. Its competing phases and elements may have used any of our builds. Put on one zero, their energies agreed within 0.13 meV per atom in nine of ten, but about one magnetic run in fifty ended in another state."}, "notes": ["A learned potential took the relaxation's first steps, and DFT finished it. No distortion of lower symmetry was looked for, except any that an order of spins or orbitals brings, so the crystal may be unstable against one.", "The hull is built from a list of measured and predicted phases of these elements, in the same method. Most of those were relaxed by a learned potential and then loosely by DFT, which in a few left the potential's cell as it was.", "The states at the Fermi level are averaged over about 0.1 eV.", "A label such as Ca1 counts that element's sites, in the structure's order.", "The formation energy is relative to fcc Ca, tetragonal In and α-Ga.", "Our list of phases has no other structure of this formula, so none was compared."], "structure": {"cell": {"a": 5.381, "c": 19.118}, "sites": [["Ca", "4e", 0, 0, 0.2495], ["Ca", "8g", 0, 0.5, 0.0947], ["In", "2a", 0, 0, 0], ["Ga", "2b", 0, 0, 0.5]], "relaxed_in": "r²SCAN", "before_relaxation": {"source": "a calculated one from the Alexandria database", "space_group": "I4/mmm", "cell": {"a": 5.402, "c": 18.845}, "sites": [["Ca", "4e", 0, 0, 0.2494], ["Ca", "8g", 0, 0.5, 0.0975], ["In", "2a", 0, 0, 0], ["Ga", "2b", 0, 0, 0.5]]}}, "values": {"formation_energy_eV_per_atom": -0.27, "energy_above_hull_meV_per_atom": 84, "cohesive_energy_eV_per_atom": 2.49, "band_gap_eV": 0.0, "states_at_fermi_level_per_eV_per_atom": 0.8, "unenhanced_sommerfeld_coefficient_mJ_per_K2_per_mol_of_atoms": 1.89, "density_g_per_cm3": 2.55, "volume_Å3_per_atom": 34.59, "magnetic_order": "none", "dimensions_of_bonding": 3, "is_polar": false, "nearest_neighbours_Å": {"Ca–Ga": 3.24, "Ca–In": 3.24, "Ca–Ca": 3.62}, "neighbours": {"Ca1": "12 Ca (4 at 3.80, 4 at 4.00 and 4 at 4.01 Å) [cuboctahedron]", "Ca2": "2 In at 3.24 Å, 2 Ga at 3.24 Å and 9 Ca at 3.62 to 4.01 Å", "In": "8 Ca at 3.24 Å [cube]", "Ga": "8 Ca at 3.24 Å [cube]"}, "shortest_distances_of_other_pairs_Å": {"In–Ga": 3.8}, "lowest_mixture_of_other_formulas": [{"formula": "Ca8In3", "space_group": "P-1", "share_of_atoms": 0.458, "formation_energy_eV_per_atom": -0.423, "structure_is_from": "the Materials Project"}, {"formula": "Ca28Ga11", "space_group": "Imm2", "share_of_atoms": 0.443, "formation_energy_eV_per_atom": -0.362, "structure_is_from": "the Materials Project"}, {"formula": "Ca", "share_of_atoms": 0.099}], "energy_above_that_mixture_meV_per_atom": 84}, "notes_on_the_results": {"notes": ["No lower state came from starting with parallel or opposed spins."]}, "run_times": {"relaxation_and_ground_state": ["The learned potential PET-MAD, first guess at the structure, which DFT may not use (8 atoms): 11 s on 4 vCPUs (Intel Xeon).", "r²SCAN single point, 7 runs: from 4 s (8 atoms, 147 k-points, light settings) to 20 s (16 atoms, 64 k-points, spin-polarised, light settings) on 4 vCPUs (AMD EPYC), summing to 61 s.", "r²SCAN single point (16 atoms, 64 k-points, spin-polarised, light settings): 11 s on 16 vCPUs (AMD EPYC).", "r²SCAN relaxation (8 atoms, 147 k-points, 5 steps): 11 s on 4 vCPUs (AMD EPYC).", "r²SCAN relaxation (8 atoms, 392 k-points, 4 steps): 10 s on 16 vCPUs (AMD EPYC).", "r²SCAN single point with band energies (8 atoms, 200 k-points, bands at 87 k-points): 8 s on 16 vCPUs (AMD EPYC).", "Together these used 13 vCPU-minutes."]}}